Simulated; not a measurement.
{"formula": "AlP", "space_group": "P6_3/mmc", "property": "surface energy and work function", "of": {"face": "(1 1 -2 0)", "termination": "AlP, with AlP at 1.80 Å beneath it as cut"}, "method": {"name": "r²SCAN on a slab", "program": "dft", "known_error": "In our r²SCAN tests, work functions were 0.2 eV too low on average and up to 0.7 (37 faces of 16 crystals), and five elements' mean surface energies within 21% of measurement; compounds' are untested."}, "notes": ["The surface stress is rough: in our test on one face of a metal, it went from 0.8 to 1.9 N/m with the mesh and the thickness.", "The cut breaks 22.5 Al–P (2.52 Å) bonds per nm², for the two new faces together.", "The slab is bare and stoichiometric. A learned potential (PET-OMat) chose its cut and starting positions, from which r²SCAN relaxed it. A reconstruction may have been missed, and no other thickness was tried."], "values": {"surface_energy_J_per_m2": 0.78, "work_function_eV": 5.75, "tensile_surface_stress_averaged_over_directions_N_per_m": -0.3, "outer_atoms_move_out_from_slab_middle_A": {"P": 0.63, "Al": -0.24}}, "structure": {"cell": {"a": 3.598, "c": 5.705}, "sites": [["Al", "2a", 0, 0, 0], ["P", "2c", "1/3", "2/3", 0.25]], "relaxed_in": "r²SCAN", "starting_structure": "a calculated one from the Materials Cloud three-dimensional crystals database, as copied in the data set Massive Atomic Diversity", "slab": {"atoms": 28, "thickness_A": 12.6, "surface_cell": {"a": 5.71, "b": 6.23, "gamma": 90.0}}}, "ground_state": {"method": "r²SCAN", "program": "dft", "energy_above_hull_meV_per_atom": 309, "magnetic_order": "none"}, "notes_on_the_results": {"notes": ["The remaining notes are on the crystal's structure and ground state.", "The crystal lies 309 meV per atom above another structure of this formula, a measured one (COD 9008831) in space group F-43m."]}, "run_times": {"this_property": ["The learned potential PET-OMat, first guess at the structure, which DFT may not use (4 atoms): 9 s on 4 vCPUs (AMD EPYC).", "The learned potential PET-OMat, screening and relaxations of candidate slabs, 3 runs (at most 112 atoms): from 24 s (1 face) to 2.9 min (13 faces) on 16 vCPUs, summing to 4.0 min.", "r²SCAN relaxation in a fixed cell (28 atoms, 42 k-points, cell with vacuum, 5 steps): 4 s on one H100 GPU.", "r²SCAN relaxation in a fixed cell (24 atoms, 66 k-points, cell with vacuum, 5 steps): 21 s on 16 vCPUs (AMD EPYC).", "r²SCAN single point, 2 runs: 15 s (4 atoms, 3,330 k-points) and 52 s (28 atoms, 90 k-points, cell with vacuum) on 4 vCPUs (AMD EPYC).", "r²SCAN single point, 2 runs: 5 s (8 atoms, 1,728 k-points) and 28 s (24 atoms, 144 k-points, cell with vacuum) on 16 vCPUs (AMD EPYC).", "r²SCAN relaxation in a fixed cell, 2 runs (20 atoms, 77 k-points, cell with vacuum): 13 s (5 steps) and 25 s (9 steps) on 16 vCPUs (AMD EPYC).", "r²SCAN single point, 2 runs (20 atoms, 160 k-points, cell with vacuum): 16 to 22 s each on 16 vCPUs (AMD EPYC).", "r²SCAN single point (4 atoms, 3,360 k-points): 26 s on 4 vCPUs (AMD EPYC).", "Together these used 1.7 vCPU-hours and 4 s of an H100.", "These runs were for 4 cuts of its faces together."]}}